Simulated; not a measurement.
{"formula": "C4H6O3S2", "space_group": "P2_1/c", "property": "electric field gradients and quadrupole couplings", "method": {"name": "r²SCAN+rVV10", "program": "dft", "known_error": "In our tests on 74 crystals, 83 quadrupole couplings of various elements lay typically 10% from the measured ones, and within 25% four times in five, though small ones can be far off."}, "notes": ["The gradients are for atoms at rest. Vzz is the tensor's principal value of largest size. A coupling is the size of eQVzz/h, for the isotope's tabulated quadrupole moment Q (Stone, IAEA, INDC(NDS)-0833, 2021). A site's number counts its element's sites in the structure's order.", "Our tests had no ²H. Where water or a CH₃, NH₃ or NH₄ group turns, a measured coupling is an average, and can be far smaller.", "The remaining notes are on the crystal's structure and ground state.", "In a crystal of molecules, the gap in r²SCAN+rVV10 was typically 35 to 45% narrower than by G₀W₀ in our tests."], "caution": "Some of these results are doubtful; see the notes after them.", "structure": {"cell": {"a": 6.947, "b": 10.56, "c": 8.982, "beta": 93.19}, "sites": [["C", "4e", 0.0452, 0.2305, 0.1183], ["C", "4e", 0.2482, 0.6652, 0.7303], ["C", "4e", 0.2958, 0.1341, 0.9889], ["C", "4e", 0.3546, 0.5932, 0.8545], ["H", "4e", 0.133, 0.6053, 0.6815], ["H", "4e", 0.2817, 0.2044, 0.9002], ["H", "4e", 0.3185, 0.0402, 0.9433], ["H", "4e", 0.3465, 0.686, 0.6424], ["H", "4e", 0.412, 0.1604, 0.0694], ["H", "4e", 0.4931, 0.06, 0.3943], ["O", "4e", 0.1176, 0.3752, 0.5628], ["O", "4e", 0.3813, 0.6337, 0.9818], ["O", "4e", 0.4179, 0.0162, 0.3092], ["S", "4e", 0.1272, 0.1254, 0.6009], ["S", "4e", 0.155, 0.6848, 0.2836]], "relaxed_in": "r²SCAN+rVV10", "starting_structure": "a measured one from the Crystallography Open Database"}, "values": {"sites": {"C1": {"Vzz_1e21_V_per_m2": -2.22, "asymmetry": 0.86}, "C2": {"Vzz_1e21_V_per_m2": 2.36, "asymmetry": 0.49}, "C3": {"Vzz_1e21_V_per_m2": 5.26, "asymmetry": 0.02}, "C4": {"Vzz_1e21_V_per_m2": 3.91, "asymmetry": 0.73}, "H1": {"Vzz_1e21_V_per_m2": 2.65, "asymmetry": 0.06, "isotope": "2H", "quadrupole_coupling_size_MHz": 0.183, "highest_NQR_line_MHz": 0.14}, "H2": {"Vzz_1e21_V_per_m2": 2.73, "asymmetry": 0.11, "isotope": "2H", "quadrupole_coupling_size_MHz": 0.188, "highest_NQR_line_MHz": 0.146}, "H3": {"Vzz_1e21_V_per_m2": 2.75, "asymmetry": 0.1, "isotope": "2H", "quadrupole_coupling_size_MHz": 0.19, "highest_NQR_line_MHz": 0.147}, "H4": {"Vzz_1e21_V_per_m2": 2.68, "asymmetry": 0.05, "isotope": "2H", "quadrupole_coupling_size_MHz": 0.185, "highest_NQR_line_MHz": 0.141}, "H5": {"Vzz_1e21_V_per_m2": 2.74, "asymmetry": 0.1, "isotope": "2H", "quadrupole_coupling_size_MHz": 0.19, "highest_NQR_line_MHz": 0.147}, "H6": {"Vzz_1e21_V_per_m2": 2.26, "asymmetry": 0.18, "isotope": "2H", "quadrupole_coupling_size_MHz": 0.156, "highest_NQR_line_MHz": 0.125}, "O1": {"Vzz_1e21_V_per_m2": 16.2, "asymmetry": 0.41, "Vzz_axis": "at 30° to its shortest bond (to C)", "isotope": "17O", "quadrupole_coupling_size_MHz": 10.0, "highest_NQR_line_MHz": 2.91}, "O2": {"Vzz_1e21_V_per_m2": -13.0, "asymmetry": 0.34, "Vzz_axis": "at 86° to its shortest bond (to C)", "isotope": "17O", "quadrupole_coupling_size_MHz": 8.05, "highest_NQR_line_MHz": 2.36}, "O3": {"Vzz_1e21_V_per_m2": 12.4, "asymmetry": 0.17, "Vzz_axis": "at 46° to the line to its nearest atom, an H", "isotope": "17O", "quadrupole_coupling_size_MHz": 7.68, "highest_NQR_line_MHz": 2.29}, "S1": {"Vzz_1e21_V_per_m2": -19.7, "asymmetry": 0.64, "isotope": "33S", "quadrupole_coupling_size_MHz": 33.1, "highest_NQR_line_MHz": 17.6}, "S2": {"Vzz_1e21_V_per_m2": -21.5, "asymmetry": 0.84, "isotope": "33S", "quadrupole_coupling_size_MHz": 36.1, "highest_NQR_line_MHz": 20.1}}}, "ground_state": {"method": "r²SCAN+rVV10", "program": "dft", "energy_above_hull_meV_per_atom": 212, "magnetic_order": "none"}, "notes_on_the_results": {"notes": ["By Löwdin's projections, O1's p orbital along the axis of Vzz holds 1.26 electrons, and the two across it 1.70 each on average; O2's p orbital along the axis of Vzz holds 1.80 electrons, and the two across it 1.49 each on average; O3's p orbital along the axis of Vzz holds 1.36 electrons, and the two across it 1.73 each on average. These counts move charge from anions to cations, so they compare only between sites with like neighbours, and to about 0.03 electron. In our tests such counts followed large changes of a gradient, but not always those of about 10%.", "Where the asymmetry is near 1, Vzz's sign and axis say little.", "The remaining notes are on the crystal's structure and ground state.", "Its volume ends 5% smaller than in the measured structure from which it began. The calculation leaves out thermal and zero-point expansion."]}, "run_times": {"this_property": ["r²SCAN+rVV10 single point with electric field gradients (60 atoms, 72 k-points): 23 s on 16 vCPUs (AMD EPYC).", "r²SCAN+rVV10 single point (60 atoms, 72 k-points): 46 s on 16 vCPUs (Intel Xeon).", "Together these used 18 vCPU-minutes."]}}